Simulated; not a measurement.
{"formula": "GeOSe", "space_group": "P2_1/c", "property": "Seebeck coefficient against doping and temperature", "of": {"carriers": "electrons"}, "method": {"name": "Boltzmann equation at a constant relaxation time, on HSE06's bands with spin–orbit coupling, as our own script fitted them to its levels and r²SCAN's", "program": "The DFT code and BoltzTraP2 26.3.1", "known_error": "In our only tests with gaps over 1 eV in r²SCAN, on three oxides and TiCoSb, whose gaps reach 2.2 eV, it fell short of all 14 measured coefficients, typically by a third."}, "notes": ["BoltzTraP2 interpolated the bands from 221 k-points that symmetry leaves distinct, and misses further points near the edges by about 2 meV.", "Each mass is that of one parabolic band with as many electrons and the same conductivity or Seebeck coefficient.", "The values without an axis are for grains of all orientations side by side. In so low a symmetry the axes are the conductivity's principal ones, which are found anew at each doping and temperature.", "While one sign of carrier conducts, the coefficient depends on how the relaxation time changes with energy, and not on its length. The second set of values has scattering in proportion to the density of states, which in doped crystals missed measurements by more, nearly always falling short, and sometimes had the wrong sign.", "Doping only moves the Fermi level in the static crystal's bands, which is crude at 10²¹ per cm³. Phonon drag and polarons are left out, and whether the crystal can be so doped or so heated isn't calculated.", "The remaining notes are on the crystal's structure and ground state.", "The gap in r²SCAN+rVV10 is typically 20 to 30% too narrow, by our tests."], "caution": "Some of these results are doubtful; see the notes after them.", "structure": {"cell": {"a": 7.52, "b": 4.986, "c": 7.128, "beta": 102.85}, "sites": [["Ge", "4e", 0.139, 0.1841, 0.2831], ["O", "4e", 0.0664, 0.6471, 0.7185], ["Se", "4e", 0.3357, 0.1806, 0.5893]], "relaxed_in": "r²SCAN+rVV10", "starting_structure": "a calculated one from the Alexandria database"}, "values": {"net_doping_per_cm3": [1e+18, 1e+19, 1e+20, 1e+21], "seebeck_coefficient_microvolt_per_K": {"300 K": [-395, -209, -80, null], "600 K": [-505, -311, -143, -42], "900 K": [-568, -372, -190, -66]}, "seebeck_coefficient_with_scattering_by_density_of_states_microvolt_per_K": {"300 K": [-329, -147, -39, null], "600 K": [-429, -237, -85, 15], "900 K": [-491, -296, -124, 3]}, "seebeck_coefficient_by_axis_microvolt_per_K": {"best conducting": {"300 K": [-399, -212, -83, null], "600 K": [-509, -314, -145, -45], "900 K": [-572, -375, -192, -70]}, "second": {"300 K": [-394, -208, -78, null], "600 K": [-501, -307, -139, -27], "900 K": [-562, -365, -182, -46]}, "third": {"300 K": [-364, -176, -60, null], "600 K": [-469, -277, -132, -70], "900 K": [-554, -359, -196, -102]}}, "conductivity_over_relaxation_time_1e18_per_ohm_m_s": {"300 K": [0.085, 0.84, 7.6, null], "600 K": [0.079, 0.78, 7.3, 51], "900 K": [0.073, 0.73, 6.9, 49]}, "conductivity_over_relaxation_time_by_axis_1e18_per_ohm_m_s": {"best conducting": {"300 K": [0.17, 1.7, 16, null], "600 K": [0.16, 1.6, 15, 110], "900 K": [0.15, 1.5, 14, 110]}, "second": {"300 K": [0.071, 0.7, 6.2, null], "600 K": [0.064, 0.64, 5.9, 34], "900 K": [0.058, 0.58, 5.4, 32]}, "third": {"300 K": [0.017, 0.16, 0.88, null], "600 K": [0.012, 0.12, 0.86, 8.4], "900 K": [0.0099, 0.097, 0.85, 8.4]}}, "fermi_level_above_the_conduction_band_bottom_eV": {"300 K": [-0.05, 0.02, 0.15, null], "600 K": [-0.16, -0.04, 0.12, 0.49], "900 K": [-0.31, -0.12, 0.09, 0.47]}, "conductivity_mass_in_electron_masses": {"300 K": [0.33, 0.34, 0.37, null], "600 K": [0.36, 0.36, 0.39, 0.55], "900 K": [0.39, 0.39, 0.41, 0.58]}, "seebeck_mass_in_electron_masses": {"300 K": [0.46, 0.48, 0.6, null], "600 K": [0.55, 0.55, 0.62, 0.71], "900 K": [0.6, 0.6, 0.63, 0.75]}, "highest_power_factor_over_relaxation_time_1e10_W_per_m_K2_s": {"300 K": 4.9, "600 K": 15, "900 K": 27}, "doping_at_that_power_factor_per_cm3": {"300 K": 1e+20, "600 K": 1e+20, "900 K": 2e+20}, "seebeck_coefficient_at_that_power_factor_microvolt_per_K": {"300 K": -82, "600 K": -121, "900 K": -136}, "with_a_coefficient_of_at_least_100_microvolt_per_K": {"highest_power_factor_over_relaxation_time_1e10_W_per_m_K2_s": {"300 K": 4.8}, "doping_at_that_power_factor_per_cm3": {"300 K": 6e+19}, "seebeck_coefficient_at_that_power_factor_microvolt_per_K": {"300 K": -101}}, "gap_of_these_bands_eV": 2.97}, "ground_state": {"method": "r²SCAN+rVV10", "program": "dft", "energy_above_hull_meV_per_atom": 104, "magnetic_order": "none"}, "notes_on_the_results": {"notes": ["The bands are r²SCAN's, corrected by a fit to HSE06's own levels at 38 k-points. Near the edges the fit misses a point that is left out of it by about 2 meV, on average.", "The bands have a gap of 2.97 eV, against a gap of 2.33 eV in r²SCAN with spin–orbit coupling.", "Within 0.3 eV of their bottom, the conduction bands have minima at Γ (one valley).", "A null Seebeck coefficient at one doping is where the Fermi level would lie over 0.5 eV beyond the gap, which wasn't calculated.", "The highest power factor is sought among the dopings of 10¹⁷ to 10²¹ per cm³ that give the coefficient the carriers' own sign, and leave the Fermi level within 0.5 eV of the gap. At 300 K its coefficient is under 100 μV/K in size, so the carriers' own conduction of heat would leave a poor thermoelectric.", "The remaining notes are on the crystal's structure and ground state.", "The crystal's relaxation moved far from the starting structure."]}, "run_times": {"this_property": ["r²SCAN single point, 2 runs (12 atoms): 10 s (36 k-points) and 19 s (150 k-points) on 4 vCPUs (AMD EPYC).", "r²SCAN single point with band energies (12 atoms, 36 k-points, bands at 103 k-points): 11 s on 16 vCPUs (AMD EPYC).", "r²SCAN single point with band energies (12 atoms, 36 k-points, bands at 15 k-points): 10 s on 4 vCPUs (AMD EPYC).", "r²SCAN+SOC single point with band energies, 5 runs (12 atoms, 36 k-points): from 14 s (bands at 4 k-points) to 46 s (bands at 102 k-points) on 16 vCPUs, summing to 2.1 min.", "Gaussian-process model of a hybrid's correction to the bands, 3 runs: 1 to 2 s each on 4 vCPUs (AMD EPYC), summing to 5 s.", "HSE06+SOC single point with band energies, 2 runs (12 atoms, 18 k-points, light settings): 1.7 min (bands at 12 k-points) and 3.7 min (bands at 18 k-points) on 16 vCPUs (Intel Xeon).", "BoltzTraP2, band interpolation and Boltzmann transport (12 atoms, 9 bands, 221 irreducible k-points): 3 s on 4 vCPUs (AMD EPYC).", "BoltzTraP2, band interpolation and search for valleys (12 atoms, 9 bands, 221 irreducible k-points): 2 s on 4 vCPUs (AMD EPYC).", "Together these used 2.1 vCPU-hours."]}}